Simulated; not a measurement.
{"material": "amorphous Zr₃₆La₂₆Nb₂₃Y₁₅ oxide", "nominal_atomic_percent": {"La": 8.93, "Nb": 7.9, "O": 65.64, "Y": 5.15, "Zr": 12.37}, "how_its_cells_were_made": "The learned potential PET-MAD-S 1.6 cooled 6 melts of about 100 atoms (starting temperature 3800 to 4400 K) at 84 to 96 K/ps, with its pressure corrected to DFT's, to 45% of their starting temperature, and then to 300 K in a few ps. VASP, in r²SCAN+rVV10 without spin, then relaxed each glass's atoms and volume at 0 K. Springs kept the hot anions from pairing. So fast a quench leaves more disorder than a real glass has, and the composition may really crystallise or unmix.", "cell": "Number 3 of 6. One cell's values scatter about the glass's.", "atoms_in_the_cell": {"La": 9, "Nb": 8, "O": 65, "Y": 5, "Zr": 12}, "structure": {"method": "A learned potential's quench, last relaxed in r²SCAN+rVV10 by our DFT code.", "cubic_cell_side_angstrom": 11.008, "positions_angstrom": {"La": [[8.06, 2.86, 4.45], [8.73, 3.84, 8.02], [1.84, 6.32, 3.32], [3.14, 4.68, 8.25], [7.99, 8.85, 3.58], [10.54, 1.29, 6.11], [6.09, 5.65, 2.49], [6.32, 6.55, 6.31], [8.32, 2.86, 0.81]], "Nb": [[5.79, 1.55, 9.32], [1.63, 10.05, 4.55], [9.59, 5.91, 2.23], [8.98, 8.57, 7.83], [8.08, 7.19, 10.65], [4.17, 8.55, 8.04], [6.01, 4.79, 10.08], [3.91, 3.49, 4.6]], "O": [[9.9, 6.57, 0.18], [8.75, 0.27, 4.43], [3.81, 6.88, 7.23], [3.3, 3.24, 6.49], [6.01, 10.05, 2.14], [0.92, 10.04, 2.17], [8.01, 7.1, 1.71], [8.24, 8.8, 6.13], [0.77, 1.11, 3.83], [4.61, 1.7, 5.01], [5.75, 8.84, 7.12], [8.21, 1.85, 6.62], [10.33, 4.35, 1.18], [9.96, 6.81, 7.23], [2.35, 1.39, 8.52], [10.93, 0.78, 8.32], [1.61, 1.81, 0.95], [1.17, 5.89, 8.79], [9.53, 8.67, 10.0], [4.33, 0.87, 1.12], [2.22, 8.46, 8.78], [7.19, 8.97, 10.88], [8.2, 10.29, 8.39], [1.91, 4.6, 1.42], [8.04, 4.98, 6.05], [1.74, 9.06, 6.26], [0.99, 6.33, 5.65], [7.95, 5.21, 10.22], [4.59, 2.94, 9.59], [1.37, 10.54, 10.42], [4.04, 6.82, 2.15], [10.44, 3.51, 9.67], [6.82, 1.96, 2.78], [10.92, 7.29, 2.41], [4.68, 0.1, 9.7], [9.68, 2.14, 2.68], [10.73, 4.93, 3.6], [3.22, 10.82, 3.33], [1.69, 7.01, 0.29], [7.76, 7.32, 8.67], [4.14, 2.89, 2.81], [7.18, 2.94, 9.56], [5.76, 5.02, 8.22], [6.12, 6.53, 0.06], [10.8, 9.79, 4.49], [5.64, 1.2, 7.49], [4.01, 5.34, 10.41], [10.3, 3.62, 6.03], [5.22, 4.82, 4.71], [2.5, 8.43, 3.99], [3.57, 10.29, 7.53], [6.12, 7.5, 4.08], [8.99, 6.72, 4.1], [4.74, 8.37, 9.83], [5.87, 10.42, 4.58], [3.68, 9.21, 1.01], [8.13, 4.55, 2.61], [9.83, 1.11, 10.89], [9.29, 9.94, 1.5], [1.92, 3.57, 10.02], [5.84, 3.85, 0.75], [6.96, 0.63, 10.75], [10.81, 9.16, 7.8], [1.87, 0.48, 6.02], [2.21, 4.09, 4.18]], "Y": [[0.15, 8.58, 0.61], [0.71, 3.12, 2.71], [3.53, 3.21, 0.64], [7.08, 10.83, 6.33], [4.52, 8.85, 3.34]], "Zr": [[0.69, 5.06, 10.72], [5.46, 10.03, 0.2], [0.64, 1.85, 9.93], [8.68, 10.52, 10.49], [2.45, 10.96, 1.25], [3.65, 7.2, 0.22], [0.97, 7.4, 7.35], [3.55, 1.24, 6.87], [10.04, 5.61, 5.46], [1.55, 10.36, 8.25], [10.17, 0.19, 2.93], [5.22, 0.88, 3.1]]}}, "density": {"method": "The volume that VASP's r²SCAN+rVV10 gave after the learned potential's quench.", "known_error": "It was 4% from the measured density (root mean square) in 45 oxide glasses and dense films.", "g_per_cm3": 5.69}, "thermal_conductivity": {"method": "Calculated by the harmonic theory of Allen and Feldman, in r²SCAN+rVV10 without spin, by our plane-wave PAW DFT code. That relaxed the cell's atoms again at its volume, to 0.003 eV/Å, and found its force constants by perturbation theory, at 500 eV and Γ. They were interpolated to 4×4×4 wavevectors, with the long-ranged forces of the Born charges. A mode's diffusivity sums its couplings to the others by the heat flux, and we gave that sum's delta function a Gaussian's standard deviation of 1.1 meV, which is four spacings of the lower half of the modes. The modes have Bose–Einstein statistics, and the structure is frozen at every temperature. Anharmonicity, the long free paths of sound waves, any electrons' heat and a film's interfaces are left out.", "known_error": "It usually reads low, and it failed its check on films. For about 55 bulk oxide glasses at room temperature, it gave a median 0.8 of the measured value, and 0.65 to 1.1 for eight in ten. About a quarter of those were measured as diffusivities, which we multiplied by our own heat capacities. For 19 oxide and nitride films the median was 0.8 too, but that range was 0.5 to 1.6, and it predicted the changes between one laboratory's films no better than assuming none. In–Zn and In–Ga–Zn oxides read 0.45 to 0.75, and no oxide of Hf or Zr could be checked. Other temperatures are nearly unchecked, and the cold values can be much lower still, as Si₃N₄'s was at 100 K.", "at_300_k_w_per_m_k": 0.893, "along_x_y_and_z_at_300_k_w_per_m_k": [0.854, 0.924, 0.901], "by_temperature_w_per_m_k": {"100 K": 0.445, "150 K": 0.622, "200 K": 0.747, "250 K": 0.833, "300 K": 0.893, "400 K": 0.966, "500 K": 1.01, "600 K": 1.03}}, "dielectric_response": {"method": "Perturbation theory in r²SCAN+rVV10 by our DFT code, on a shifted 2×2×2 mesh, with the ions' part from the harmonic modes at Γ. One soft mode can dominate that part in a cell.", "known_error": "These weren't themselves checked against measurements. In 356 oxide cells both constants were a median 2% above those of a method in VASP, whose static constant erred by about 25% against measured oxides. That one was 1.6 to 1.8 times too high for five of nine films with much La or Zr, and only 0.4 to 0.6 of the four highest measured constants, those of Nb₂O₅, SrTa₂O₆, LaLuO₃ and a bismuth borate.", "electronic_dielectric_constant": 4.61, "static_dielectric_constant": 24.0, "mean_born_charges_e": {"La": 4.33, "Nb": 5.64, "O": -2.54, "Y": 3.96, "Zr": 5.1}}, "run_times": ["r²SCAN+rVV10 relaxation, perturbation theory with a field and Allen–Feldman sums in our DFT code (99 atoms): 528 s on 16 vCPUs (AMD EPYC)."]}